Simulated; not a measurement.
{"formula": "HfFeIrGa", "space_group": "F-43m", "property": "lattice thermal conductivity", "of": {"temperature_K": 600}, "method": {"name": "the phonons' Boltzmann equation with three-phonon, four-phonon and isotope scattering but none by electrons or spins, and wave-like tunnelling between branches, on forces from r²SCAN", "program": "The DFT code, phono3py 4.13 and FourPhonon 1.3, with our own scripts for the force constants", "known_error": "In our test of r²SCAN near 300 K on 44 crystals that are bonded in three dimensions, it lay typically 13% above single crystals' measured values and 50% above polycrystals', and one in ten was off by a factor of 2. None of those was a metal or a magnet, or held hydrogen."}, "notes": ["The crystal is taken as perfectly ordered, and any mixing of its elements on one kind of site, as in a solid solution, would usually lower the conductivity, and greatly if their masses differ widely.", "The conductivity is a mean over directions, for the perfect lattice as it is at 0 K, whether or not that survives to this temperature.", "The force constants were fitted to the forces in 62 randomly displaced supercells, without the long-range forces of Born charges, which need a gap.", "In r²SCAN the crystal has no gap, or one of under 0.1 eV. Heat that electrons carry, which is most of a good metal's, is left out, and so is their scattering of phonons. In our test, InAs, InSb and black phosphorus, whose calculated gaps are under 0.1 eV, came within 13% of their measured conductivities. Cu, TiC and θ-TaN came within 15% of the lattice's part in published calculations that have that scattering, but W was 4 times as high. Al was about 2 to 3.5 times as high as published even without it. TiN, HfN, TaC and NbC, which were checked for their high values, were 4 to 9 times as high as published lattice parts.", "The strongest bonds set the cubic forces' share, which says little of a loosely held atom.", "The carriers' medians are weighted by the heat that each mode carries, and that of the free path needn't be the product of the other two. These medians follow whichever modes still carry the heat, so more scattering can raise them.", "Branches are counted from the lowest at each wavevector.", "The phonons' mesh has 3,375 wavevectors, and a listed mode's share of the heat is that of all its equivalent wavevectors together. The modes nearest Γ also stand for the longer waves that the mesh misses, so their shares, and those of the lowest frequencies, depend on the mesh.", "Tunnelling between branches is in the conductivity, and is left out of the shares of the heat and of the medians.", "The heat capacity and the diffusivity too are the vibrations' alone.", "The supercells' electrons are smeared by 0.2 eV, which weakens any anomaly that comes from the Fermi surface.", "Wavevectors q are in the reciprocal axes of the conventional cell.", "The values leave out spin–orbit coupling.", "The remaining notes are on the crystal's structure and ground state.", "r²SCAN puts the magnetic metals Cr, Fe and Co too low in energy beside many of their compounds, so one that has been made can seem unstable, most of all where that element is among its competing phases."], "caution": "Some of these results are doubtful; see the notes after them.", "structure": {"cell": {"a": 6.168}, "sites": [["Hf", "4a", 0, 0, 0], ["Fe", "4c", 0.25, 0.25, 0.25], ["Ir", "4d", 0.75, 0.75, 0.75], ["Ga", "4b", 0.5, 0.5, 0.5]], "relaxed_in": "r²SCAN", "starting_structure": "a calculated one from the Open Quantum Materials Database"}, "values": {"conductivity_W_per_m_K": 5.5, "isotopically_pure_conductivity_W_per_m_K": 5.6, "conductivity_in_100_nm_grains_W_per_m_K": 4.3, "frequency_below_which_heat_is_carried_in_100_nm_grains_cm-1": {"50%": 86, "90%": 173}, "percent_of_heat_by_the_lowest_three_branches_in_100_nm_grains": 75, "lattice_thermal_diffusivity_mm2_per_s": 2.0, "isochoric_heat_capacity_MJ_per_m3_K": 2.79, "heat_carriers": {"median_free_path_nm": 17, "median_speed_km_per_s": 2.3, "median_lifetime_ps": 6.4, "percent_of_heat_capacity_that_carries_half_the_heat": 2.6}, "frequency_below_which_heat_is_carried_cm-1": {"50%": 78, "90%": 167}, "percent_of_heat_by_frequency_cm-1": {"0 to 20": 6, "20 to 40": 14, "40 to 60": 16, "60 to 80": 15, "80 to 100": 17, "100 to 120": 9, "120 to 140": 3, "140 to 160": 7, "160 to 180": 6, "180 to 200": 4, "over 200": 3}, "percent_of_heat_by_branch": {"1": 24, "2": 22, "3": 34, "4": 3, "5": 5, "6": 4, "7 to 12": 8}, "modes_that_carry_the_most_heat": [{"branch": 3, "at": "q = (1/15, 1/15, 1/15)", "equivalent_wavevectors": 8, "frequency_cm-1": 30, "speed_km_per_s": 4.8, "lifetime_ps": 30, "percent_of_heat": 3.9}, {"branch": 3, "at": "q = (2/15, 0, 0)", "equivalent_wavevectors": 6, "frequency_cm-1": 33, "speed_km_per_s": 4.5, "lifetime_ps": 41, "percent_of_heat": 3.2}, {"branch": 3, "at": "q = (1/5, 1/15, 1/15)", "equivalent_wavevectors": 24, "frequency_cm-1": 55, "speed_km_per_s": 4.5, "lifetime_ps": 13, "percent_of_heat": 3.2}, {"branch": 3, "at": "q = (1/3, 1/5, 1/15)", "equivalent_wavevectors": 48, "frequency_cm-1": 94, "speed_km_per_s": 3.6, "lifetime_ps": 7.3, "percent_of_heat": 2.0}, {"branch": 1, "at": "q = (1/15, 1/15, 1/15)", "equivalent_wavevectors": 8, "frequency_cm-1": 15, "speed_km_per_s": 2.4, "lifetime_ps": 56, "percent_of_heat": 1.9}, {"branch": 2, "at": "q = (1/15, 1/15, 1/15)", "equivalent_wavevectors": 8, "frequency_cm-1": 15, "speed_km_per_s": 2.4, "lifetime_ps": 56, "percent_of_heat": 1.9}, {"branch": 3, "at": "q = (2/15, 2/15, 0)", "equivalent_wavevectors": 12, "frequency_cm-1": 48, "speed_km_per_s": 4.6, "lifetime_ps": 12, "percent_of_heat": 1.7}, {"branch": 3, "at": "q = (4/15, 2/15, 0)", "equivalent_wavevectors": 24, "frequency_cm-1": 73, "speed_km_per_s": 4.2, "lifetime_ps": 8.5, "percent_of_heat": 1.6}], "heat_capacity_weighted_anharmonic_linewidth_percent_of_frequency": 1.1, "cubic_forces_at_classical_thermal_displacements_percent_of_harmonic": 17, "four_phonon_percent_of_heat_carrying_phonons_scattering": 10, "tunnelling_percent_of_conductivity": 3}, "ground_state": {"method": "r²SCAN", "program": "dft", "energy_above_hull_meV_per_atom": 151, "magnetic_order": "antiferromagnetic"}, "notes_on_the_results": {"notes": ["The forces are those of the antiferromagnetic state that was calculated, at 0 K. Its spins then have less symmetry than the crystal, so the fit averages the force constants over their domains, and misses the harmonic forces by 1.2%. Heat that the spins carry is left out, and so is their scattering of phonons. That scattering would lower the lattice's part, above all where the spins are disordered.", "The conductivity would be 14% higher without four-phonon scattering, and 2% lower in the relaxation-time approximation.", "Our own correction for the longest sound waves, which phono3py's mesh samples poorly, gives 7% of the conductivity.", "The grains' walls are taken to scatter every phonon. The conductivity in grains includes 0.14 W/(m K) of tunnelling, which was calculated again with the walls' scattering added to the modes' widths.", "By the fitted force constants, the lowest optical mode at Γ is 175 cm⁻¹, with 56% of its kinetic energy on Ir, 26% on Ga and 17% on Hf; and the lowest mode of the waves that double the cell, at L, is 83 cm⁻¹, moving the atoms mostly across the wavevector, with 52% of its kinetic energy on Ir and 40% on Hf. A mode can be low because its atoms are heavy, so these shares needn't show which atom is held most loosely.", "A separate calculation of its harmonic spectrum, by frozen waves, found no imaginary mode at its own wavevectors.", "The remaining notes are on the crystal's structure and ground state.", "Only some starts reach its moments, and DFT often gives such a metal moments that the real one lacks, so this one's may not be real.", "Spin–orbit coupling takes the ground state's density of states at the Fermi level from 0.04 to 0.09 per eV per atom."]}, "run_times": {"this_property": ["Drawing of randomly displaced supercells: 1 s on 4 vCPUs (AMD EPYC).", "r²SCAN single point, 66 runs (spin-polarised): from 39 s (24 atoms, 4×4×4 k-mesh) to 4.0 min (40 atoms, 80 k-points) on 16 vCPUs (AMD EPYC), summing to 1.9 h.", "phono3py and FourPhonon, phonon Boltzmann transport with three-phonon scattering and randomly sampled four-phonon processes, after a fit of force constants to given forces (4 atoms, 3,375 three-phonon q-points): 1.9 min on 16 vCPUs (AMD EPYC).", "Together these used 31 vCPU-hours."]}}